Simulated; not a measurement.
{"formula": "Zr2Pd9In", "space_group": "I4mm", "property": "Bader charges", "method": {"name": "r²SCAN, with Bader's analysis of the density", "program": "our DFT code", "known_error": "In our tests on over 100 crystals, our DFT code's and VASP's mean charges of an element differed by 0.01 e in the median, and by about 0.3 e at most, in perchlorates, where our DFT code's match a calculation with all the electrons."}, "notes": ["Sites are numbered by element in the order of the structure's list, and are given only where an element's atoms differ by 0.05 e or more.", "A Bader charge is not an oxidation state: in a salt it's usually smaller, and in an alloy it also counts how the atoms share the space.", "Our own script averages the atoms' charges, and gives any maximum of the density on a bond between two like atoms of a non-metal or metalloid to those atoms.", "Electrons between the atoms, as in an electride, count as an atom's unless the density has a maximum there."], "values": {"mean_charges_e": {"Zr": 1.81, "Pd": -0.49, "In": 0.78}, "charges_of_unlike_sites_e": {"Pd1": -0.34, "Pd2": -0.55, "Pd3": -0.54, "Pd4": -0.57, "Pd5": -0.47, "Pd6": -0.45}, "mean_basin_volumes_Å3": {"Zr": 12.4, "Pd": 16.9, "In": 15.1}}, "structure": {"cell": {"a": 4.015, "c": 23.887}, "sites": [["Zr", "2a", 0, 0, 0], ["Zr", "2a", 0, 0, 0.1698], ["Pd", "2a", 0, 0, 0.3377], ["Pd", "2a", 0, 0, 0.5026], ["Pd", "2a", 0, 0, 0.6679], ["Pd", "4b", 0, 0.5, 0.0853], ["Pd", "4b", 0, 0.5, 0.2501], ["Pd", "4b", 0, 0.5, 0.4203], ["In", "2a", 0, 0, 0.8329]], "relaxed_in": "r²SCAN", "starting_structure": "a calculated one, made by putting other elements into a structure from the Materials Project or the Crystallography Open Database and relaxing it with the learned potential PET-OMat"}, "ground_state": {"method": "r²SCAN", "program": "our DFT code", "energy_above_hull_meV_per_atom": 39, "magnetic_order": "none"}, "notes_on_the_results": {"notes": ["The remaining notes are on the crystal's structure and ground state.", "The crystal lies 39 meV per atom above another structure of this formula, one from Alexandria in space group P4/mmm."]}, "run_times": {"this_property": ["Our DFT code, r²SCAN single point with Bader charges (12 atoms, 576 k-points): 54 s on 4 vCPUs (AMD EPYC)."]}}